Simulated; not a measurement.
{"fragment": "SiC", "formula": "SiC", "face": "tetragonal MoSi₂(112)", "about": "Part of a survey of atoms and small clusters of C, B, Si and P, some with N or O, which a precursor or co-reactant might leave in the thermal atomic layer deposition of MoSi2 on itself. The slab was cut from the crystal at rev-vdW-DF2's lattice (a = 3.215, c = 7.867 Å), and is 8.3 Å thick, with its lowest 57% of atoms held and Si outermost. In rev-vdW-DF2 it had the lowest surface energy of 19 endings of 9 low-index faces that aren't polar, each in its smallest cell, at chemical potentials midway between those of the film's equilibria with its two neighbouring solids. In rev-vdW-DF2's tests of this slab with Cl, CO and an adatom, a finer k-mesh than the energies' moved an energy of adsorption by up to 0.02 eV (1.8%), a wider cell (where the site was the same) by 0.03 eV (2.3%), and more held layers by 0.09 eV (7.4%), where the percentages are of those energies' mean size. Its outer atoms shift off their symmetric places, in patterns that lie within 0.02 eV a cell of one another. The film is taken to be this form of the crystal, though it may grow in another, or be amorphous.", "method": "Plane-wave PAW DFT. rev-vdW-DF2 made the structures and vibrations, from starts that learned potentials proposed, and r²SCAN+rVV10, optB88-vdW and RPBE are single points on those structures. optB88-vdW is close kin to rev-vdW-DF2, so their agreement shows little, and RPBE has no dispersion, so it binds large fragments too weakly. A star marks what is adsorbed. Each fragment is alone in its cell on a clean face, where a film that grows is crowded and rough. Energies are electronic, with no zero-point energy unless they say so. The slab is Mo24Si60, with its lowest 48 atoms held, in a cell of 1.24 nm² by 22.5 Å, with a dipole correction. Its k-mesh is 2×2 shifted for structures and 3×3 for energies, which are extrapolated from a Gaussian smearing of 0.2 eV. Each energy had a search for lower electronic states. rev-vdW-DF2's also tested for a magnet, and the other methods have spin only where it found one. Free molecules and solids were relaxed in rev-vdW-DF2 too, in cells and meshes of their own, and each method has one cutoff for them and the slab. Atoms count as bonded within 1.22 times the sum of their covalent radii plus 0.1 Å, and hollows of different stacking aren't told apart. Wavenumbers are with the slab held still, so by the reduced mass the stretch of a bond to one of its atoms is too low, by up to about half where that atom is much the lighter.", "search": "The learned potential PET-MAD relaxed 40 starts, which were made by docking it at random sites. It then tried 16 changes to the lowest. Another learned potential relaxed 48 more starts. DFT relaxed 5 of the proposed structures.", "known_errors": ["Against 9 binding energies of H, O and small molecules on Ru, Rh and Ir, derived from measurements, the mean absolute error was 0.33 eV (29% of the mean size) in rev-vdW-DF2, 0.49 (43%) in r²SCAN+rVV10, 0.33 (29%) in optB88-vdW and 0.29 (25%) in RPBE. In rev-vdW-DF2, all of them were too strong. RPBE's error is mostly that of NH₃ and two alkanes, which it binds too weakly or not at all. In rev-vdW-DF2, 7 differences between them of over 0.2 eV (0.61 on average) were 25% off, and 100% had the right sign. So rev-vdW-DF2 missed our pass mark (0.2 eV and 25%, with differences under 50% off and 85% right in sign). Trends between faces are barely tested. No measured case had a halogen, a precursor or a large ligand, or was on Mo or a compound.", "No measured case had B, Si, P, a bare cluster or a C–C scission, and the error in an energy of formation grows with each atom.", "A random 75 early fragments were searched again, about three times as hard and from another seed. In rev-vdW-DF2 that found a state over 0.1 eV lower (3% of a mean formation energy) in 6 of them, by at most 0.8 eV. The larger ones among them had had about 50 to 65 starts on PET-MAD, where later ones have 112."], "formation_energy_eV": {"reaction": "CH4(g) + SiH4(g) → SiC* + 4 H2(g)", "rev-vdW-DF2": 1.32, "r²SCAN+rVV10": 1.61, "optB88-vdW": 1.38, "RPBE": 1.89, "range": "0.57 eV, 37% of their mean size (0.29 eV without RPBE)", "signs": "agree"}, "in_rev-vdW-DF2": {"bonded": "C to 1 Mo and 2 Si; Si to 1 Mo and 2 Si", "bonds_to_the_slab_Å": {"C1–Si(s)": [1.83, 1.88], "C1–Mo(s)": [2.3], "Si2–Si(s)": [2.45, 2.77], "Si2–Mo(s)": [2.71]}, "own_bonds_Å": {"C1–Si2": 1.9}, "bader_charge_e": -1.57, "bader_charges_e": {"C1": -2.31, "Si2": 0.74}, "work_function_eV": {"clean": 4.58, "with_it": 4.76}, "d_band_centre_of_the_bonded_atoms_when_clean_eV": -0.28, "largest_move_of_a_slab_atom_Å": 0.55, "wavenumbers_cm-1": "159 234 293 440 601 787", "poses_and_their_eV_above_it_on_the_structures_mesh": [["C to 1 Mo and 2 Si; Si to 1 Mo and 2 Si", 0.0], ["C to 1 Mo and 2 Si; Si to 1 Mo and 2 Si", 0.02], ["C to 1 Mo and 2 Si; Si to 1 Mo and 3 Si", 0.06], ["C to 1 Mo and 2 Si; Si to 1 Mo and 3 Si", 0.11], ["C to 1 Mo and 3 Si; Si to 1 Mo and 2 Si", 1.06]], "structure_Å": "C1 0.00 0.00 0.65; Si2 0.02 -1.73 1.43; Mo(s) -0.06 -1.30 -1.24; Si(s) -1.07 1.07 -0.36; Si(s) 1.78 0.21 0.08; Si(s) 2.16 -2.17 -0.27; Si(s) -1.86 -2.62 0.15"}, "doubts": ["Some of these results are doubtful; see the notes after them."], "notes_on_the_results": {"doubts": ["It moves distant atoms of the slab by up to 0.53 Å, so its energy may include a change of the face itself."]}, "run_times": ["a search for a fragment's poses with the learned potential PET-MAD (86 atoms): 244 s on 16 vCPUs (AMD EPYC).", "relaxations with a learned potential, and not DFT (86 atoms): 5 s on one shared H100.", "rev-vdW-DF2 relaxation of a slab, 6 runs (84 to 86 atoms): 23 to 180 s each on 16 vCPUs (AMD EPYC, Intel Xeon).", "rev-vdW-DF2 single point on a slab, with a search for lower electronic states, 4 runs (84 to 86 atoms): 14 to 383 s each on 16 vCPUs (AMD EPYC, Intel Xeon).", "r²SCAN+rVV10 single point on a slab, with a search for lower electronic states, 2 runs (84 to 86 atoms): 67 to 304 s each on 16 vCPUs (AMD EPYC, Intel Xeon).", "optB88-vdW single point on a slab, with a search for lower electronic states, 2 runs (84 to 86 atoms): 36 to 61 s each on 16 vCPUs (AMD EPYC, Intel Xeon).", "RPBE single point on a slab, with a search for lower electronic states, 2 runs (84 to 86 atoms): 15 to 63 s each on 16 vCPUs (AMD EPYC, Intel Xeon).", "rev-vdW-DF2 force constants of an adsorbate by finite differences in the DFT code (86 atoms): 107 s on 16 vCPUs (AMD EPYC)."]}